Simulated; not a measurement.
{"formula": "C8H8BrNO4S", "space_group": "P-1", "property": "orbital make-up of the electronic states", "method": {"name": "r²SCAN+rVV10, with Löwdin's projections of the states", "program": "our DFT code", "known_error": "In our tests on 61 crystals, our DFT code and VASP agreed within 0.05 eV on a centre and 1 point on a share nine times in ten, but another choice of orbitals often changes a share by 10 to 60% of itself, and typically moves a centre by 0.1 eV, or by 0.3 for an early metal's d and 0.7 for a metal's p."}, "notes": ["Our DFT code projects the states on free atoms' orbitals, made orthogonal by Löwdin's method, and our own script averages over energy, so counts and shares are approximate.", "A shell's centre is the mean energy of the middle 80% of its filled states, over all its element's atoms, and its marks are the means around their 10% and 90% points. Its count includes its share of the bonds, so a formally empty shell has one too.", "Energies are from the valence-band top, and states are counted down to −12 eV. A shell may have gaps between its marks, so its centre is a mean and needn't be a level. Weight in a distant band can pull a mark far out, and the centre too.", "The shares of the highest filled and the lowest empty state are means over any states that are degenerate with them. Those within 0.3 eV can differ, since a flatter band nearby can outweigh that state.", "The rest of the states lies in shells that aren't named, such as most elements' outer s, or in no orbital, as between the atoms.", "These states are calculated without spin–orbit coupling, which would split Br 4p.", "The remaining notes are on the crystal's structure and ground state.", "In a crystal of molecules, the gap in r²SCAN+rVV10 was typically 35 to 45% narrower than by G₀W₀ in our tests."], "caution": "Some of these results are doubtful; see the notes after them.", "values": {"filled_shells": {"C 2p": {"electrons_per_atom": 2.7, "centre_eV": -4.8, "lower_mark_eV": -9.2, "upper_mark_eV": -0.9}, "H 1s": {"electrons_per_atom": 0.6, "centre_eV": -5.95, "lower_mark_eV": -9.9, "upper_mark_eV": -2.9}, "O 2p": {"electrons_per_atom": 4.7, "centre_eV": -3.7, "lower_mark_eV": -7.8, "upper_mark_eV": -1.6}, "N 2p": {"electrons_per_atom": 4.0, "centre_eV": -4.66, "lower_mark_eV": -9.7, "upper_mark_eV": -0.4}, "S 3p": {"electrons_per_atom": 1.6, "centre_eV": -7.05, "lower_mark_eV": -10.1, "upper_mark_eV": -4.0}, "Br 4p": {"electrons_per_atom": 5.0, "centre_eV": -2.0, "lower_mark_eV": -5.1, "upper_mark_eV": -0.5}}, "shares_within_0.3_eV_of_the_valence_band_top_percent": {"C 2p": 43, "Br 4p": 22, "N 2p": 22, "O 2p": 10, "H 1s": 1, "the rest": 2}, "shares_within_0.3_eV_of_the_conduction_band_bottom_percent": {"C 2p": 79, "O 2p": 4, "S 3p": 4, "Br 4p": 3, "N 2p": 1, "H 1s": 1, "the rest": 8}, "shares_of_the_highest_filled_state_percent": {"C 2p": 47, "Br 4p": 29, "N 2p": 15, "O 2p": 6, "H 1s": 1, "the rest": 1}, "shares_of_the_lowest_empty_state_percent": {"C 2p": 78, "O 2p": 6, "S 3p": 4, "Br 4p": 2, "H 1s": 1, "N 2p": 1, "the rest": 9}}, "structure": {"cell": {"a": 4.926, "b": 7.909, "c": 12.54, "alpha": 81.66, "beta": 90.53, "gamma": 82.41}, "sites": [["C", "2i", 0.0646, 0.1935, 0.2529], ["C", "2i", 0.0959, 0.0948, 0.6299], ["C", "2i", 0.1257, 0.886, 0.3033], ["C", "2i", 0.1219, 0.1991, 0.9237], ["C", "2i", 0.1563, 0.7884, 0.6793], ["C", "2i", 0.2059, 0.0326, 0.2436], ["C", "2i", 0.238, 0.9341, 0.6202], ["C", "2i", 0.2362, 0.3509, 0.8614], ["H", "2i", 0.1792, 0.5715, 0.9413], ["H", "2i", 0.2314, 0.7591, 0.2969], ["H", "2i", 0.203, 0.9523, 0.9612], ["H", "2i", 0.2212, 0.3394, 0.7757], ["H", "2i", 0.2669, 0.6624, 0.6733], ["H", "2i", 0.3763, 0.0214, 0.19], ["H", "2i", 0.4108, 0.9212, 0.568], ["H", "2i", 0.4539, 0.3395, 0.8825], ["O", "2i", 0.0953, 0.788, 0.0285], ["O", "2i", 0.2496, 0.4877, 0.2565], ["O", "2i", 0.2781, 0.0538, 0.9188], ["O", "2i", 0.3652, 0.3253, 0.1035], ["N", "2i", 0.1033, 0.5154, 0.8817], ["S", "2i", 0.17, 0.3811, 0.1806], ["Br", "2i", 0.2087, 0.2951, 0.55]], "relaxed_in": "r²SCAN+rVV10", "starting_structure": "a measured one from the Crystallography Open Database"}, "ground_state": {"method": "r²SCAN+rVV10", "program": "our DFT code", "energy_above_hull_meV_per_atom": 256, "magnetic_order": "none"}, "notes_on_the_results": {"notes": ["What a shell has below the lowest energy that is counted, as in the 2s bands of N, O and F, is left out, so its count can be short. That limit may run through a band here, so the marks and centres of S 3p may depend on it.", "The remaining notes are on the crystal's structure and ground state.", "Its volume ends 7% smaller than in the measured structure from which it began. The calculation leaves out thermal and zero-point expansion."]}, "run_times": {"this_property": ["Our DFT code, r²SCAN+rVV10 single point with density of states (46 atoms, 60 k-points, 420-point k-mesh for the density of states): 96 s on 16 vCPUs (AMD EPYC)."]}}